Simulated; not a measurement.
{"formula": "Cu2Sb2S5", "space_group": "C2/m", "property": "Bader charges", "method": {"name": "r²SCAN+rVV10, with Bader's analysis of the density", "program": "our DFT code", "known_error": "In our tests on over 100 crystals, our DFT code's and VASP's mean charges of an element differed by 0.01 e in the median, and by about 0.3 e at most, in perchlorates, where our DFT code's match a calculation with all the electrons."}, "notes": ["Sites are numbered by element in the order of the structure's list, and are given only where an element's atoms differ by 0.05 e or more.", "A Bader charge is not an oxidation state: in a salt it's usually smaller, and in an alloy it also counts how the atoms share the space.", "Our own script averages the atoms' charges, and gives any maximum of the density on a bond between two like atoms of a non-metal or metalloid to those atoms.", "Electrons between the atoms, as in an electride, count as an atom's unless the density has a maximum there.", "The values leave out spin–orbit coupling."], "values": {"mean_charges_e": {"Cu": 0.63, "Sb": 1.21, "S": -0.73}, "charges_of_unlike_sites_e": {"S1": -0.81, "S2": -0.76, "S3": -0.67}, "mean_basin_volumes_Å3": {"Cu": 12.8, "Sb": 21.7, "S": 25.2}}, "structure": {"cell": {"a": 16.804, "b": 3.809, "c": 6.151, "beta": 98.48}, "sites": [["Cu", "4i", 0.128, 0, 0.8935], ["Sb", "4i", 0.4271, 0, 0.6702], ["S", "2a", 0, 0, 0], ["S", "4i", 0.1512, 0, 0.5417], ["S", "4i", 0.3315, 0, 0.9372]], "relaxed_in": "r²SCAN+rVV10", "starting_structure": "a calculated one from the Alexandria database"}, "ground_state": {"method": "r²SCAN+rVV10", "program": "our DFT code", "energy_above_hull_meV_per_atom": 103, "magnetic_order": "none"}, "run_times": {"this_property": ["Our DFT code, r²SCAN+rVV10 single point with Bader charges (9 atoms, 512 k-points): 16 s on 16 vCPUs (AMD EPYC)."]}}